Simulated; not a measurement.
{"step": "AlI4* → AlI3* + I*", "face": "θ-CuAl₂(101)", "about": "Part of a network of reactions for the thermal atomic layer deposition of CuAl2 on itself. The slab was cut from the crystal at rev-vdW-DF2's lattice (a = 6.044, c = 4.870 Å), and is 6.3 Å thick, with its lowest 42% of atoms held and Al and Cu outermost. In rev-vdW-DF2 its surface energy is 20% above that of the lowest face that was tried, (001), at chemical potentials midway between those of the film's equilibria with its two neighbouring solids. In rev-vdW-DF2's tests of this slab with Cl, CO and an adatom, a finer k-mesh than the energies' moved an energy of adsorption by up to 0.03 eV (2.5%), a wider cell (where the site was the same) by 0.01 eV (1.1%), and more held layers by 0.11 eV (10.4%), where the percentages are of those energies' mean size. By rev-vdW-DF2's static energies this ending would take up more Al even at the film's Al-poor limit, so a lone fragment here binds to a face that would probably be partly covered. The film is taken to be this form of the crystal, though it may grow in another, or be amorphous.", "method": "Plane-wave PAW DFT in our DFT code. rev-vdW-DF2 made the structures and vibrations, from starts that learned potentials proposed, and r²SCAN+rVV10, optB88-vdW and RPBE are single points on those structures. optB88-vdW is close kin to rev-vdW-DF2, so their agreement shows little, and RPBE has no dispersion, so it binds large fragments too weakly. A star marks what is adsorbed. Each fragment is alone in its cell on a clean face, where a film that grows is crowded and rough. Energies are electronic, with no zero-point energy unless they say so. The slab is Al48Cu24, with its lowest 30 atoms held, in a cell of 1.41 nm² by 25 Å, with a dipole correction. Its k-mesh is 2×2 shifted for structures and 3×3 shifted for energies, which are extrapolated from a Gaussian smearing of 0.2 eV. Each energy had a search for lower electronic states. rev-vdW-DF2's also tested for a magnet, and the other methods have spin only where it found one. Wavenumbers are with the slab held still, so by the reduced mass the stretch of a bond to one of its atoms is too low, by up to about half where that atom is much the lighter. Reactants and products are each at their lowest found, and apart, from runs that aren't among those timed here. For a metal complex that any cycle doses, a whole silane, H2, O2, O3 and N2O, that is only among the forms in which it lands from the gas. Atoms count as bonded within 1.22 times the sum of their covalent radii plus 0.1 Å, and hollows of different stacking aren't told apart.", "search": "The learned potential PET-MAD began 18 scans and 40 guesses with the bonds half made, and refined the lowest, which it also tried at 24 other places. Another learned potential climbed from 32 copies of the lowest tops. DFT tried 2 of the lowest paths, and a lower one may exist. Moves between sites and conformers are taken to be faster than the step. One calculator jumped between all these structures, which is the likely cause of any warning on its trajectory's energy.", "known_errors": ["Against 15 barriers of small molecules on Ru, Rh, Ir and NiAl, derived from measurements (three are those of functionals that match molecular beams, one of them RPBE), the mean absolute error was 0.41 eV (46% of the mean size) in rev-vdW-DF2, 0.50 (55%) in r²SCAN+rVV10, 0.35 (39%) in optB88-vdW and 0.16 (18%) in RPBE. On average rev-vdW-DF2 put the 7 from the gas 0.56 eV (77%) too low, the 5 splittings on the surface 0.29 eV (31%) too low and the 3 recombinations 0.28 eV (22%) too high. In rev-vdW-DF2, 29 differences between them of over 0.2 eV (0.87 on average) were 58% off, and 86% had the right sign. So rev-vdW-DF2 missed our pass mark (0.2 eV and 25%, with differences under 50% off and 85% right in sign). RPBE met it. Trends between faces are barely tested. No measured case had a halogen, a precursor or a large ligand, or was on Mo or a silicide.", "In all 26 whole reactions that were checked against tabulated enthalpies (of metal halides, carbonyls and RuO₄), all four methods put the way from the gaseous precursor to the film too far uphill, by a mean 1.6 to 1.9 eV a molecule (47% to 57% of the mean size). Their spread doesn't show this error, and how it's shared among the steps is unknown.", "A random 162 steps were searched again on PET-MAD alone, about three times as hard and from another seed. In rev-vdW-DF2 its top was over 0.1 eV lower (about 14% of a typical barrier) in 24, and that much higher in 11. Only 10 of the lower ones were converged saddles that lead to the products, and those were at most 0.5 eV lower.", "As a test of the program alone, VASP made r²SCAN+rVV10 single points on the same structures for 1099 steps of smaller fragments without spin. Its barriers differed from our DFT code's by a mean 0.004 eV (0.6% of their mean size), and by at most 0.03."], "outcome": "The top is a saddle that was converged on DFT's forces, with a negative curvature along its mode. DFT relaxations from its two sides gave the structures before and after it. Those could stop at 0.05 eV/Å, so either may be a shelf and no true minimum.", "top_above_the_reactants_eV": {"rev-vdW-DF2": 0.29, "r²SCAN+rVV10": 0.14, "optB88-vdW": 0.34, "RPBE": 0.34, "range": "0.20 eV, 72% of their mean size (0.20 eV without RPBE)"}, "reaction_energy_eV": {"rev-vdW-DF2": -0.9, "r²SCAN+rVV10": -1.21, "optB88-vdW": -0.86, "RPBE": -0.84, "range": "0.37 eV, 39% of their mean size (0.35 eV without RPBE)", "signs": "agree"}, "rates": {"about": "By transition-state theory, at kT/h over the highest in free energy of the top and the two sides, with no tunnelling, diffusion or count of equivalent paths. Where two fragments meet, a constant is per site, and is to be multiplied by both coverages. The adsorbate's atoms vibrate harmonically on a rigid slab, with imaginary modes and those under 50 cm⁻¹ raised to that, which understates the entropy of what is loosely bound.", "°C": [200, 300, 400], "forward": {"rev-vdW-DF2_zero_point_change_to_the_top_eV": -0.01, "rev-vdW-DF2_prefactor_over_the_top_at_300_°C_per_s": "2.6e+12", "log10_rate_constant_per_s": {"rev-vdW-DF2": [9.5, 10.0, 10.4], "r²SCAN+rVV10": [11.0, 11.3, 11.5], "optB88-vdW": [8.9, 9.5, 10.0], "RPBE": [8.9, 9.6, 10.0], "range": [2.1, 1.8, 1.5], "range_without_RPBE": [2.1, 1.8, 1.5]}}, "backward": {"rev-vdW-DF2_zero_point_change_to_the_top_eV": 0.0, "rev-vdW-DF2_prefactor_over_the_top_at_300_°C_per_s": "1.6e+12", "log10_rate_constant_per_s": {"rev-vdW-DF2": [-0.4, 1.8, 3.3], "r²SCAN+rVV10": [-2.2, 0.3, 2.1], "optB88-vdW": [-0.6, 1.7, 3.2], "RPBE": [-0.4, 1.8, 3.4], "range": [1.8, 1.5, 1.3], "range_without_RPBE": [1.8, 1.5, 1.2]}}}, "in_rev-vdW-DF2": {"apart": {"AlI4*": "I to 1 Al; I to 1 Cu", "AlI3*": "Al to 1 Al and 1 Cu; I to 1 Al (×2)", "I*": "I to 1 Al and 1 Cu"}, "along_the_path": {"before": {"eV_against_the_top_on_the_structures_mesh": -0.26, "parting_Al1–I2_Å": 2.62, "bonded": "I to 1 Al; I to 1 Cu"}, "top": {"eV_against_the_top_on_the_structures_mesh": 0.0, "parting_Al1–I2_Å": 2.74, "bonded": "Al to 1 Al; I to 1 Al and 1 Cu (×2)"}, "after": {"eV_against_the_top_on_the_structures_mesh": -0.98, "parting_Al1–I2_Å": 4.13, "bonded": "Al to 1 Al and 1 Cu; I to 1 Al and 1 Cu; I to 1 Al (×2)"}}, "at_the_top": {"bonds_to_the_slab_Å": {"Al1–Al(s)": [3.09], "I2–Cu(s)": [2.8], "I2–Al(s)": [3.0], "I3–Cu(s)": [2.81], "I3–Al(s)": [2.9]}, "own_bonds_Å": {"Al1–I2": 2.74, "Al1–I3": 2.77, "Al1–I4": 2.53, "Al1–I5": 2.56}, "bader_charge_e": -0.65, "bader_charges_e": {"Al1": 1.87, "I2": -0.58, "I3": -0.6, "I4": -0.67, "I5": -0.67}, "work_function_eV": {"clean": 4.6, "with_it": 4.91}, "d_band_centre_of_the_bonded_atoms_when_clean_eV": -3.3, "largest_move_of_a_slab_atom_Å": 0.22, "wavenumbers_cm-1": "56i 12 16 22 25 39 43 56 61 83 90 99 217 252 337", "structure_Å": "Al1 0.00 0.00 2.83; I2 0.44 -2.62 2.16; I3 -2.08 1.74 2.30; I4 -0.70 -0.38 5.23; I5 2.31 1.08 2.61; Al(s) 0.51 -0.69 -0.13; Cu(s) 1.85 -2.92 -0.24; Cu(s) -1.20 0.98 -0.26; Al(s) -2.52 3.27 -0.13"}}, "run_times": ["a search for a fragment's poses with the learned potential PET-MAD (77 atoms): 647 s on 16 vCPUs (Intel Xeon).", "a search for a step's saddles with the learned potential PET-MAD (77 atoms): 1,007 s on 16 vCPUs (AMD EPYC).", "rev-vdW-DF2 search for a saddle and its ends in our DFT code, with the learned potential PET-MAD choosing the steps (77 atoms): 957 s on 16 vCPUs (Intel Xeon).", "rev-vdW-DF2 relaxation of a slab in our DFT code (72 atoms): 53 s on 16 vCPUs (Intel Xeon).", "rev-vdW-DF2 single point on a slab in our DFT code, with a search for lower electronic states, 3 runs (72 to 77 atoms): 18 to 471 s each on 16 vCPUs (AMD EPYC, Intel Xeon).", "r²SCAN+rVV10 single point on a slab in our DFT code, with a search for lower electronic states, 2 runs (72 to 77 atoms): 106 to 322 s each on 16 vCPUs (AMD EPYC, Intel Xeon).", "optB88-vdW single point on a slab in our DFT code, with a search for lower electronic states, 2 runs (72 to 77 atoms): 32 to 107 s each on 16 vCPUs (Intel Xeon).", "RPBE single point on a slab in our DFT code, with a search for lower electronic states, 2 runs (72 to 77 atoms): 27 to 35 s each on 16 vCPUs (AMD EPYC).", "searches for saddles and their ends with a learned potential, and not DFT (77 atoms): 12 s on one shared H100.", "rev-vdW-DF2 force constants of an adsorbate by finite differences in our DFT code (77 atoms): 705 s on 16 vCPUs (Intel Xeon)."]}